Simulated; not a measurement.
{"formula": "Rb2(NH3)2C2", "space_group": "C2/m", "property": "lattice thermal conductivity", "of": {"temperature_K": 300}, "method": {"name": "the phonons' Boltzmann equation with three-phonon, four-phonon and isotope scattering, and wave-like tunnelling between branches, on forces from r²SCAN", "program": "The DFT code, phono3py 4.13 and FourPhonon 1.3, with our own scripts for the force constants", "known_error": "In our tests near 300 K, some in PBEsol, crystals that were too anharmonic for this method or had imaginary modes came out at 0.3 to 4 times the measured value."}, "notes": ["The crystal is taken as perfectly ordered, and any mixing of its elements on one kind of site, as in a solid solution, would usually lower the conductivity, and greatly if their masses differ widely.", "An element's sites are numbered in the order in which the structure lists them.", "Wavevectors q are in the reciprocal axes of the conventional cell.", "The remaining notes are on the crystal's structure and ground state.", "The gap in r²SCAN is typically 20 to 30% too narrow, by our tests."], "caution": "Some of these results are doubtful; see the notes after them.", "values": {"conductivity_W_per_m_K": null}, "structure": {"cell": {"a": 10.759, "b": 4.92, "c": 11.516, "beta": 99.59}, "sites": [["Rb", "4i", 0.0801, 0, 0.3386], ["Rb", "4i", 0.3107, 0, 0.8998], ["C", "4i", 0.0076, 0, 0.947], ["C", "4i", 0.4507, 0, 0.4621], ["N", "4i", 0.2351, 0, 0.6258], ["N", "4i", 0.3749, 0, 0.1761], ["H", "4i", 0.2993, 0, 0.5688], ["H", "4i", 0.3919, 0, 0.2666], ["H", "8j", 0.0808, 0.3329, 0.8521], ["H", "8j", 0.1786, 0.1674, 0.6033]], "relaxed_in": "r²SCAN", "starting_structure": "a calculated one from the Materials Cloud three-dimensional crystals database, as copied in the data set Massive Atomic Diversity"}, "ground_state": {"method": "r²SCAN", "program": "dft", "energy_above_hull_meV_per_atom": 188, "magnetic_order": "none"}, "notes_on_the_results": {"notes": ["The conductivity isn't settled, since the calculation gives its phonons a mean width of 65.3% of their frequencies, counting none as over 100%, which is too wide for the method, whose limit is 8%. That width may be the method's error, since the crystal has stiff bonds, with phonons up to 3313 cm⁻¹, and where such bonds swing, as in a molecular ion, this method can overstate four-phonon scattering. Without four-phonon scattering, whose calculated rates are unsure once they are so high, the mean width would be 7.1%. The fitted force constants give no imaginary phonon.", "The solution itself came to 1.57 W/(m K), as a mean over directions. That and the figures below may be far off, and count as no values. In our tests, crystals that were too anharmonic mostly came out at 0.4 to 0.9 times their measured conductivities, but CuI at 4 times. The force constants were fitted to the forces in 70 randomly displaced supercells, with Born charges found by perturbation theory with r²SCAN.", "By direction, the solution came to 1.46 W/(m K) along a, 1.48 along b and 1.77 along c.", "The heat capacity is 1.81 MJ/(m³ K). In displacements as large as classical thermal motion's, the cubic forces are 23% of the harmonic ones. The strongest bonds set that figure, which says little of a loosely held atom. Over all the modes, most of which carry little heat, the phonons' widths are on average 65.3% of their frequencies, and would be 7.1% without four-phonon scattering. Four-phonon collisions make 79% of the scattering of those that carry the heat.", "Half of the heat is carried by phonons below 28 cm⁻¹, and nine tenths below 110, in a spectrum that reaches 3313 and whose widest gap runs from 1881 to 3163. Half is carried by free paths of over 0.83 nm, in modes that hold 0.58% of the heat capacity. Half is carried by phonons that are faster than 1.8 km/s, and half by those that live longer than 0.56 ps. These medians follow whichever modes still carry the heat, so more scattering can raise them.", "By frequency, in steps of 25 cm⁻¹ from zero, the shares of the heat are 39, 35, 12, 4, 1, 1, 1, 1, 1 and 1%, with 5% above 250. By branch, counted from the lowest at each wavevector, the first 6 carry 26, 15, 28, 5, 5 and 2%, and the other 66 together 19%.", "These are the 8 modes with the largest shares of the heat on this mesh of 270 wavevectors, each with its number of equivalent wavevectors, its frequency, speed and lifetime, and their joint share: branch 3 at q = (1/5, 0, 0), ×2, 19 cm⁻¹, 3.1 km/s, 5.2 ps, 13.1%; branch 1 at q = (1/5, 1/9, 0), ×4, 12 cm⁻¹, 2.3 km/s, 2.8 ps, 8.2%; branch 3 at q = (0, 1/9, 0), ×2, 28 cm⁻¹, 3.4 km/s, 1.8 ps, 7.0%; branch 1 at q = (0, 1/9, 0), ×2, 13 cm⁻¹, 1.7 km/s, 3.5 ps, 3.3%; branch 1 at q = (1/5, 2/9, 0), ×4, 28 cm⁻¹, 1.7 km/s, 1.6 ps, 2.0%; branch 2 at q = (1/5, 1/9, 0), ×4, 17 cm⁻¹, 1.9 km/s, 0.96 ps, 1.8%; branch 1 at q = (1/5, 0, 0), ×2, 9 cm⁻¹, 1.4 km/s, 3.2 ps, 1.7%; branch 2 at q = (1/5, 2/9, 0), ×4, 29 cm⁻¹, 2.2 km/s, 0.56 ps, 1.3%. The modes nearest Γ also stand for the longer waves that the mesh misses, so their shares, and those of the lowest frequencies, depend on the mesh. The four-phonon rates are sampled at random, so the lifetime and share of a mode that is scattered mostly that way can be far off.", "It would be 28% higher without four-phonon scattering, the same with one isotope of each element, and the same by relaxation times. Tunnelling between modes gives 97% of it, or 1.5 W/(m K), which is left out of the shares of the heat above. In grains of 100 nm, whose walls scatter every phonon, it is 1.57 W/(m K), or 100% as much. That includes 1.5 W/(m K) of tunnelling, which was calculated again with the walls' scattering added to the modes' widths. Of the heat in those grains, tunnelling aside, half is carried below 29 cm⁻¹ and nine tenths below 125, and the lowest three branches carry 68%. With tunnelling, the conductivity within such a grain is 1.45 W/(m K) along a, 1.48 along b and 1.77 along c. Tunnelling isn't calculated again for the mean values without four-phonon scattering and with one isotope of each element, but is held at 1.5 W/(m K).", "By the fitted force constants, the lowest optical mode at Γ is 36 cm⁻¹, moving the atoms mostly along a, with 79% of its kinetic energy on Rb (41% on Rb1 and 38% on Rb2); and the lowest mode of the waves that double the cell, at q = (0, 0, 1/2), is 22 cm⁻¹, moving the atoms mostly along a, with 78% of its kinetic energy on Rb (71% on Rb2) and 11% on N (11% on N2). Under 40 cm⁻¹ the fit can be off by tens of cm⁻¹, and can hide a weak instability. A mode can be low because its atoms are heavy, so these shares needn't show which atom is held most loosely.", "At 300 K its phonons are strongly damped. Heat then also shifts their frequencies, which is left out, and can change the value by a third or more. The widths and the four-phonon share may be too high, and the conductivity too low, since the crystal has stiff bonds, with phonons up to 3313 cm⁻¹, and where such bonds swing, as in a molecular ion, this method can overstate four-phonon scattering. Hydrogen's zero-point motion is large, and its effect on the force constants is left out. In our test, r²SCAN gave LiH 1.5 times its measured conductivity, and NaH 3 times a pressed pellet's.", "A separate calculation of its harmonic spectrum, by frozen waves, found no imaginary mode at its own wavevectors."]}, "run_times": {"this_property": ["Drawing of randomly displaced supercells: 2 s on 4 vCPUs (Intel Xeon).", "r²SCAN single point, 60 runs: from 5 s (120 atoms, 2 k-points) to 16 s (120 atoms, 4 k-points) on 16 vCPUs, summing to 7.7 min.", "r²SCAN single point, 14 runs (2 k-points): from 11 s to 21 s (both of those: 96 atoms) on 4 vCPUs, summing to 4.2 min.", "r²SCAN DFPT permittivity and Born charges with their ground state (24 atoms, 36 k-points, further k-points of its own for the field's response): 8 s on 16 vCPUs (AMD EPYC).", "phono3py and FourPhonon, phonon Boltzmann transport with three-phonon scattering and randomly sampled four-phonon processes, after a fit of force constants to given forces (24 atoms, 270 three-phonon q-points): 6.3 min on 16 vCPUs (Intel Xeon).", "Together these used 4.0 vCPU-hours."]}}